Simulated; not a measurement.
{"formula": "TiAgB", "space_group": "R-3m", "property": "optical response and colour of a metal", "method": {"name": "r²SCAN", "program": "dft", "known_error": "In our tests on 21 metals, its reflectance near 633 nm missed the measured one by 4 percentage points in the median, but by 19 to 28 in copper, TiN and AuAl₂, and in an earlier test by 38 in VN."}, "notes": ["The spectrum is that of independent particles, without local fields or spin–orbit coupling. The free electrons' damping isn't calculated, but taken as 0.1 eV. The transitions between bands are smeared by 0.1 eV, and their lifetimes, which would smooth peaks and dips, are left out.", "A reflectance is a flat surface's at normal incidence, and the colour is that of its mirror reflection in daylight. They and ε are means over polarisations. The film is free-standing and has that mean ε, and the sunlight is AM1.5G. The sphere is far smaller than the wavelength, and a value for a range is a mean over photon energy. The dip is the lowest clear local minimum from 390 to 750 nm, and its place is only rough.", "r²SCAN puts the filled d bands of Ag too high, so any transitions from them begin too low, in a true metal by some tenths of an eV.", "The lowest plasmon is taken as the first energy at which ε₁ rises through zero with an ε₂ under 2, or under 5 if that zero is sharp. The strongest peak of energy loss can lie far higher. Over 8 eV ε₁ often grazes zero, so the plasmon can be many eV wide, and another zero could have counted. Its energy hasn't been tested against measurement."], "values": {"unscreened_plasma_energy_of_free_electrons_eV": 2.59, "least_unscreened_plasma_energy_over_polarisations_eV": 2.17, "polarisation_of_plasmon_and_onset": "across c", "lowest_plasmon_eV": 10.21, "interband_onset_eV": null, "reflectance_percent": {"450 nm": 38, "550 nm": 53, "633 nm": 61, "650 nm": 64}, "permittivity_at_633_nm": {"ε1": -9.4, "ε2": 14}, "dip_in_reflectance": {"wavelength_nm": 450, "reflectance_percent": 38}, "interband_ε2": {"0.5 eV": 48, "0.75 eV": 61, "1 eV": 52, "1.25 eV": 55, "1.5 eV": 34, "2 eV": 13, "3 eV": 12, "5 eV": 7.6}, "plasmonic_quality_−ε1/ε2_at_633_nm": 0.67, "colour_CIELAB": {"L*": 78, "a*": 0, "b*": 13, "C*": 13}, "sunlight_absorbed_by_an_opaque_piece_percent": 40, "daylight_through_a_10_nm_film_percent": 35, "width_of_hyperbolic_range_eV": 0.0, "absorption_of_a_small_sphere_in_water_um2_per_um3": {"400 to 700 nm": 20, "700 to 1350 nm": 3.7}, "mean_interband_ε2_from_800_to_2500_nm": 50}, "structure": {"cell": {"a": 3.005, "c": 30.271}, "sites": [["Ti", "6c", 0, 0, 0.0513], ["Ag", "6c", 0, 0, 0.2059], ["B", "6c", 0, 0, 0.3337]], "relaxed_in": "r²SCAN", "starting_structure": "a calculated one from the Alexandria database"}, "ground_state": {"method": "r²SCAN", "program": "dft", "energy_above_hull_meV_per_atom": 82, "magnetic_order": "none"}, "notes_on_the_results": {"notes": ["The free electrons' plasma energy is 2.59 eV (2.8 across c and 2.2 along c). The plasmon is given for light polarised across c, where the crystal conducts best. That polarisation's ε₁ first rises through zero at 0.49 eV, but with an ε₂ of 60 that is too damped to count as a plasmon. The lowest zero that is sharp, or has little loss, is the plasmon at 10.21 eV.", "Up to 8 eV, the mean ε₂ of the transitions between bands has a local peak of 13 at 3.4 eV. For light polarised across c, the ε₂ of the transitions between bands is already over 1 at 0.3 eV, the lowest energy that is looked at, so no onset is given. A clear window, in which it stays under 1 just above the plasmon, is looked for only where the plasmon lies under 5 eV.", "At 633 nm, by axis, ε is −13 + 17i across c and −1.6 + 7.7i along c. Depending on the polarisation, it reflects 69% across c and 43% along c, a contrast of 26 points.", "Between 0.5 and 5 eV, a small sphere of it in water absorbs with its most prominent peak at 2.64 eV, where its cross-section for each volume is 29 μm² per μm³ and ε is −1.5 + 8.5i for the polarisation that absorbs most. By 5 eV that cross-section has risen further, to 69. The sphere's plasmon needs ε₁ near −3.5 and a small ε₂.", "From 3.42 eV to 4.87 eV, ε₁ is negative for one polarisation and positive for another, and that is the widest of several such stretches. But to count as hyperbolic it has to be larger in size than ε₂ in both, and no such range is 0.05 eV wide. Within that stretch it comes nearest at 4.60 eV, where ε is −3.2 + 6.9i across c and 5.7 + 9.5i along c."]}, "run_times": {"this_property": ["r²SCAN single point with independent-particle optics (6 atoms, 784 k-points, 71 bands, k·p interpolation between the k-points): 29 s on 4 vCPUs (AMD EPYC)."]}}